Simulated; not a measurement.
{"reaction": "[Zr(OH)₄(H₂O)₂] + C₃H₆O₃ ⇌ [Zr(C₃H₄O₃)(OH)₂(H₂O)₃] + H₂O", "what": "Exchange of hydroxide, oxide or water for C₃H₆O₃, to give Zr(IV) with 1 × L-lactate, at a net charge of 0", "ligand": {"name": "L-lactate", "as_a_neutral_molecule": "C₃H₆O₃", "SMILES_without_its_movable_protons,_and_with_its_donors_numbered": "[O-:1][C@@H](C)C([O-:2])=[O:3]"}, "about": "An equilibrium in water at 25 °C and infinite dilution, of the sort that decides what wet etches, cleans and polishes dissolve and keep in solution. A complex here has one central atom, and is given in its lowest form found, with whatever number of bound waters that has. Ions and ligands are crossed to fill series, so many of these species would really precipitate, polymerise or react further, or form too slowly to be seen, and none of that is considered.", "series": ["Exchange of hydroxide, oxide or water for C₃H₆O₃, to give M(IV) with 1 × L-lactate, at a net charge of 0", "Exchange of hydroxide, oxide or water for L, with a charge of 0, to give Zr(IV) with 1 × L, at a net charge of 0", "Exchange of hydroxide, oxide or water for C₃H₆O₃, to give Zr(IV) with n × L-lactate, at a net charge of 0", "Exchange of hydroxide, oxide or water for C₃H₆O₃, to give Zr(IV) with 1 × L-lactate, at a net charge of q"], "method": {"solvent": "There are two models of the water, both inside a continuum. The fuller one gives each solute 12 explicit outer waters, beyond any that are bound to its centre. The other has no outer waters. The continuum has no hydrogen bonds, and hydrates small or highly charged ions too weakly, so without outer waters a reaction that neutralises charge is often too favourable by many powers of ten.", "structures": "The learned potential OrbMol-v2, with a cheap continuum and corrections from DFT, searched the number of bound waters, the donors, the protons' places, the shape and the conformation. The lowest forms were then relaxed in B3LYP-D4 by PySCF, in C-PCM water with SMD's radii, with def2-SVP on H to F, def2-TZVP on heavier atoms (less the main groups' f functions), and diffuse functions on N, chalcogens and halogens. They were ranked by their free energy in ωB97M-V, the main method, less 8 kJ/mol for each bound water, which is our estimate of its gain from outer waters. The lowest was given outer waters, as were any close second and any likely form with one or two more bound waters, which may last only among outer ones. The lowest of those was then taken, by that method and the potential's vibrations, or by DFT's own where those were in doubt. It's used in every method. The model with no outer waters uses the form from which that cluster was begun, which needn't be its own lowest. Except under its clusters, a species is described below as it is with no outer waters.", "outer_waters": "The learned potential searched about 250 arrangements of the outer waters on that form, and B3LYP-D4 relaxed the whole of the likeliest cluster in which the solute keeps its protons and ligands. Its vibrations are from one-sided differences of DFT's forces, less the potential's estimate of their anharmonic error. A solute X has the chemical potential of X(H₂O)₁₂, less that of (H₂O)₁₂ at a twelfth of the liquid's concentration. One minimum so stands for the liquid's many arrangements. Bound waters may come off as it relaxes, which leaves more than 12 outer ones, and those further ones are subtracted at water's own chemical potential. The solute's conformation isn't searched again among the waters, so it may keep an inner hydrogen bond that they would really open. A free ligand, or an ion with only water's ligands, usually has the mean of two or three independent searches. Any CCSD(T) value with outer waters is ωB97M-V's, plus what CCSD(T) changes in the reaction without them, in which each proton is for this counted as H₃O⁺ less H₂O. There is none if a species has another form among the waters.", "free_energies": "All methods share the terms for nuclear motion: a rigid rotor with B3LYP-D4's unscaled harmonic vibrations, from differences of its forces, with Grimme's free-rotor entropy for modes under about 100 cm⁻¹. Small imaginary wavenumbers, which waters' nearly free turns often give, count as real. The terms include the spin's multiplicity and the symmetry number, which for a complex and its clusters is that of its donors on the nearest ideal polyhedron, halved if it's chiral and its ligand isn't. A linear complex has the whole molecule's, if that is larger. Other forms, conformers and orbital degeneracy aren't counted. Solutes are at 1 mol/L, and water is the pure liquid.", "stand_ins": "So it searched again, with a closed-shell element standing in for the centre, for the outer waters of [Zr(OH)₄(H₂O)₂], and for the outer waters of [Zr(C₃H₄O₃)(OH)₂(H₂O)₃]. DFT relaxed both results with the real element, and the second was taken if it was clearly lower or a new form.", "energies": "Final energies are single points by PySCF, in the def2-TZVPD basis with density fitting, in SMD's continuum of water at 25 °C, with SMD18's radii for Br and I and at least 2 Å for each metal. Elements past Kr have def2's scalar-relativistic core potentials, and there is no other relativity, no spin–orbit coupling and no counterpoise correction. The second continuum is C-PCM, with 1.2 times the van der Waals radii (1.32 Å for H, and at least 2.4 Å for metals) and no surface tensions. The values in a vacuum are on the same structures. There most ions with two or more negative charges don't bind their last electrons, which only the basis holds in. CCSD(T) is a composite estimate of its basis limit in a vacuum, with ωB97M-V's solvation energy added: Hartree–Fock in quadruple zeta, MP2's correlation extrapolated from triple and quadruple zeta (both by PySCF), and Psi4's DLPNO-CCSD(T) less its local MP2 in triple zeta, with its normal cut-offs, but for a tight one on pairs and looser ones on triples. The bases are jun-cc-pV(n+d)Z for H, B to F and Al to Cl, cc-pwCVnZ for the d block, and aug-cc-pwCVnZ less its highest diffuse shell for the heavier p block, with core potentials from Cu on. The d block's outer cores and the heavier p block's d shells are correlated, and other cores are frozen. On 14 small reactions of ours, the local approximation was 0.014 eV (0.6% of their mean size) from canonical CCSD(T) on average, and at most 0.04 eV (3%), and bound every complex a little too weakly. ", "water": "With outer waters, a water molecule's chemical potential is the step from (H₂O)₁₂ to (H₂O)₁₃, by the means of about 16 searches of each. Without them, it's that of one molecule in the continuum, at 55.34 mol/L.", "properties": "Charges, spins and Wiberg's bond orders are of ωB97M-V's orbitals in SMD, in intrinsic atomic orbitals that are built on the free atoms' Hartree–Fock orbitals. The frontier levels are that calculation's too, where the lowest empty one is often a diffuse state, and the dipole is about the centre of mass.", "tests": "Of 464 species that were searched again with twice the starts, 13 came out over 14 kJ/mol lower with outer waters, which is 2.5 powers of ten in a constant, and 13 as much higher. The largest fall was 25 kJ/mol. Of 925 searches of outer waters on ions that had several, 1 ended over 25 kJ/mol above their middle one, or the lower of two. Such a stray is left out, but wouldn't be noticed in a complex with a ligand, which nearly always has only one. In 189 reactions with no outer waters, ωB97M-V/def2-QZVPPD was 2.9 kJ/mol from the main method on average (4.2% of their free energies' mean size). In 189 reactions with no outer waters, ωB97M-V by Psi4 was 0.9 kJ/mol from the main method on average (1.3% of their free energies' mean size).", "runs": "The runs below include those on rival forms, whose warnings needn't apply to the forms that are used."}, "results": [{"model": "with 12 outer waters", "equation": "[Zr(OH)₄(H₂O)₂] + C₃H₆O₃ ⇌ [Zr(C₃H₄O₃)(OH)₂(H₂O)₃] + H₂O", "known_error": "We found too few measured constants of this sort to check it. As a rough guide, this is the check of our binding constants. Against 553 binding constants that were measured, or follow from measured constants, ωB97M-V's values with 12 outer waters were 2.5 powers of ten off on average (50% of their mean size), with a mean error of +1.8.", "scatter": "Independent searches of one solute's outer waters scatter by about 6 kJ/mol, which here is a standard deviation of about 1.3 in the value.", "log₁₀ K of exchange": {"ωB97M-V": 10.1, "PBE0-D3(BJ)": 8.8, "r²SCAN-D4": 8.8, "CCSD(T)": 10.7}, "agreement": "The 4 methods agree in sign, and span 1.9, or 19% of ωB97M-V's value. They share the structures and the model of the water, whose errors aren't in that spread."}, {"model": "with no outer waters", "equation": "[Zr(OH)₄(H₂O)₂] + C₃H₆O₃ ⇌ [Zr(C₃H₄O₃)(OH)₂(H₂O)₃] + H₂O", "known_error": "We found too few measured constants of this sort to check it. As a rough guide, this is the check of our binding constants. Against 553 binding constants that were measured, or follow from measured constants, ωB97M-V's values with no outer waters were 9.3 powers of ten off on average (185% of their mean size), with a mean error of +9.3.", "log₁₀ K of exchange": {"ωB97M-V": 5.7, "PBE0-D3(BJ)": 5.1, "r²SCAN-D4": 5.8, "LC-ωPBE-D3(BJ)": 5.4, "CCSD(T)": 6.3}, "agreement": "The 5 methods agree in sign, and span 1.2, or 21% of ωB97M-V's value. They share the structures and the model of the water, whose errors aren't in that spread.", "in_another_continuum": {"ωB97M-V in C-PCM": 4.6}}], "free_energy's_parts_kJ_per_mol": {"ωB97M-V energy in a vacuum": -37.6, "ωB97M-V SMD solvation": -28.9, "B3LYP-D4 nuclear motion, with spin and symmetry": 34.1, "total with no outer waters": -32.4, "ωB97M-V change to the model with outer waters": -25.2, "total with 12 outer waters": -57.6}, "species": [{"species": "[Zr(OH)₄(H₂O)₂]", "spin": "singlet", "coordination_number": 6, "shape": "distorted octahedral", "opposite_each_other": ["H₂O and OH", "H₂O and OH", "OH and OH"], "bonds_to_the_centre": [{"donor": "OH", "B3LYP-D4_lengths_Å": [2.015, 2.015, 2.033, 2.061], "ωB97M-V_bond_orders": [0.83, 0.83, 0.79, 0.7]}, {"donor": "H₂O", "B3LYP-D4_lengths_Å": [2.362, 2.386], "ωB97M-V_bond_orders": [0.27, 0.25]}], "ωB97M-V_charges_e": {"Zr": 1.71, "H₂O, on average": 0.15, "OH, on average": -0.51}, "most_positive_proton": {"on": "O", "ωB97M-V_charge_e": 0.434, "B3LYP-D4_bond_length_Å": 0.97}, "ωB97M-V_levels_eV": {"highest filled": -10.62, "lowest empty": 0.563}, "ωB97M-V_dipole_D": 12.21, "ωB97M-V_SMD_solvation_energy_kJ_per_mol": -176.8, "CCSD_T1_diagnostic": 0.0161, "B3LYP-D4_zero_point_energy_kJ_per_mol": 250.1, "symmetry_number": 2, "searched": {"relaxations by the learned potential": 264, "constitutions ranked by DFT": 14, "forms that DFT began to relax": 6}, "other_forms": [{"form": "[Zr(OH)₄(H₂O)]", "spin": "singlet", "shape": "trigonal bipyramidal", "donors": {"OH": 4, "H₂O": 1}, "free_energy_above_it_with_no_outer_waters_kJ_per_mol": {"ωB97M-V": 7.4, "PBE0-D3(BJ)": 0.7, "r²SCAN-D4": 7.3, "LC-ωPBE-D3(BJ)": 3.1}}, {"form": "[Zr(OH)₄(H₂O)₃]", "spin": "singlet", "shape": "capped octahedral", "donors": {"H₂O": 3, "OH": 4}, "free_energy_above_it_with_no_outer_waters_kJ_per_mol": {"ωB97M-V": 27.1, "PBE0-D3(BJ)": 32.0, "r²SCAN-D4": 24.3, "LC-ωPBE-D3(BJ)": 34.2}}], "its_clusters_with_outer_waters": [{"hydrogen_bonds_given_to_the_outer_waters": 7, "hydrogen_bonds_taken_from_them": 5, "ωB97M-V_charge_on_them_e": 0.01, "B3LYP-D4_bonds_to_the_centre_Å": {"OH": [2.018, 2.043, 2.054, 2.1], "H₂O": [2.294, 2.315]}, "ωB97M-V_chemical_potential_less_that_with_no_outer_waters_kJ_per_mol": -18.4}, {"hydrogen_bonds_given_to_the_outer_waters": 7, "hydrogen_bonds_taken_from_them": 4, "ωB97M-V_charge_on_them_e": 0.1, "B3LYP-D4_bonds_to_the_centre_Å": {"OH": [2.018, 2.028, 2.04, 2.074], "H₂O": [2.307, 2.366]}, "ωB97M-V_chemical_potential_less_that_with_no_outer_waters_kJ_per_mol": -4.7}, {"hydrogen_bonds_given_to_the_outer_waters": 8, "hydrogen_bonds_taken_from_them": 7, "ωB97M-V_charge_on_them_e": -0.05, "B3LYP-D4_bonds_to_the_centre_Å": {"OH": [2.003, 2.031, 2.077, 2.115], "H₂O": [2.304, 2.339]}, "ωB97M-V_chemical_potential_less_that_with_no_outer_waters_kJ_per_mol": -9.5}]}, {"species": "C₃H₆O₃", "spin": "singlet", "the_ligands'_movable_protons_are_on": {"alcohol O": 1, "carboxyl O": 1}, "most_positive_proton": {"on": "O", "ωB97M-V_charge_e": 0.423, "B3LYP-D4_bond_length_Å": 0.983}, "ωB97M-V_most_negative_donor's_charge_e": -0.63, "ωB97M-V_levels_eV": {"highest filled": -10.341, "lowest empty": 0.957}, "ωB97M-V_dipole_D": 5.71, "ωB97M-V_SMD_solvation_energy_kJ_per_mol": -52.0, "CCSD_T1_diagnostic": 0.0137, "B3LYP-D4_zero_point_energy_kJ_per_mol": 247.4, "symmetry_number": 1, "searched": {"relaxations by the learned potential": 132, "constitutions ranked by DFT": 1, "forms that DFT began to relax": 4}, "its_clusters_with_outer_waters": [{"hydrogen_bonds_given_to_the_outer_waters": 2, "hydrogen_bonds_taken_from_them": 3, "ωB97M-V_charge_on_them_e": 0.04, "ωB97M-V_chemical_potential_less_that_with_no_outer_waters_kJ_per_mol": 10.1}, {"hydrogen_bonds_given_to_the_outer_waters": 2, "hydrogen_bonds_taken_from_them": 3, "ωB97M-V_charge_on_them_e": 0.05, "ωB97M-V_chemical_potential_less_that_with_no_outer_waters_kJ_per_mol": 19.7}, {"hydrogen_bonds_given_to_the_outer_waters": 2, "hydrogen_bonds_taken_from_them": 3, "ωB97M-V_charge_on_them_e": 0.04, "ωB97M-V_chemical_potential_less_that_with_no_outer_waters_kJ_per_mol": 4.3}]}, {"species": "[Zr(C₃H₄O₃)(OH)₂(H₂O)₃]", "spin": "singlet", "coordination_number": 7, "shape": "distorted pentagonal bipyramidal", "opposite_each_other": ["H₂O and OH", "H₂O and alcohol O of C₃H₄O₃"], "bonds_to_the_centre": [{"donor": "alcohol O of C₃H₄O₃", "B3LYP-D4_lengths_Å": [2.041], "ωB97M-V_bond_orders": [0.78]}, {"donor": "carboxyl O of C₃H₄O₃", "B3LYP-D4_lengths_Å": [2.202], "ωB97M-V_bond_orders": [0.44]}, {"donor": "OH", "B3LYP-D4_lengths_Å": [2.013, 2.056], "ωB97M-V_bond_orders": [0.83, 0.74]}, {"donor": "H₂O", "B3LYP-D4_lengths_Å": [2.321, 2.37, 2.409], "ωB97M-V_bond_orders": [0.3, 0.28, 0.26]}], "ωB97M-V_charges_e": {"Zr": 1.7, "C₃H₄O₃": -1.19, "H₂O, on average": 0.16, "OH, on average": -0.5}, "most_positive_proton": {"on": "O", "ωB97M-V_charge_e": 0.44, "B3LYP-D4_bond_length_Å": 0.971}, "ωB97M-V_levels_eV": {"highest filled": -9.604, "lowest empty": 0.583}, "ωB97M-V_dipole_D": 16.79, "ωB97M-V_SMD_solvation_energy_kJ_per_mol": -227.0, "CCSD_T1_diagnostic": 0.0163, "B3LYP-D4_zero_point_energy_kJ_per_mol": 446.9, "symmetry_number": 1, "searched": {"relaxations by the learned potential": 176, "constitutions ranked by DFT": 32, "forms that DFT began to relax": 9}, "other_forms": [{"form": "[Zr(C₃H₅O₃)(OH)₃(H₂O)]", "spin": "singlet", "shape": "octahedral", "donors": {"alcohol OH of C₃H₅O₃": 1, "carboxyl O of C₃H₅O₃": 1, "OH": 3, "H₂O": 1}, "the_ligands'_movable_protons_are_on": {"alcohol O, bound to the centre": 1}, "free_energy_above_it_with_no_outer_waters_kJ_per_mol": {"ωB97M-V": -12.9, "PBE0-D3(BJ)": -18.4, "r²SCAN-D4": -10.4, "LC-ωPBE-D3(BJ)": -20.3}}, {"form": "[Zr(C₃H₄O₃)(OH)₂(H₂O)₂]", "spin": "singlet", "shape": "octahedral", "donors": {"alcohol O of C₃H₄O₃": 1, "carboxyl O of C₃H₄O₃": 1, "OH": 2, "H₂O": 2}, "free_energy_above_it_with_no_outer_waters_kJ_per_mol": {"ωB97M-V": -9.7, "PBE0-D3(BJ)": -16.1, "r²SCAN-D4": -10.1, "LC-ωPBE-D3(BJ)": -15.6}}], "B3LYP-D4_harmonic_wavenumbers_cm⁻¹": "40 57 76 89 102 115 135 157 160 166 183 186 189 197 213 216 236 244 264 269 279 310 320 336 351 390 421 425 451 489 514 522 539 561 582 585 596 666 770 870 939 1060 1109 1144 1298 1330 1359 1379 1436 1444 1560 1564 1565 1649 2995 3031 3120 3128 3739 3742 3746 3819 3822 3824 3824 3827", "B3LYP-D4_atoms_Å": "Zr 0.000 0.000 0.000; O 0.509 -0.337 1.948; C 1.207 0.579 2.749; C 2.599 0.065 3.125; C 1.296 1.918 2.005; O 1.772 2.932 2.529; O 0.834 1.875 0.796; H 0.639 0.773 3.680; H 3.206 -0.101 2.220; H 3.120 0.784 3.774; H 2.507 -0.889 3.666; O 0.335 1.582 -1.733; O -1.056 -0.666 -2.060; O -1.898 1.321 0.208; O -1.308 -1.541 0.376; O 1.639 -0.901 -0.744; H -1.734 -1.326 -1.842; H 1.855 -0.937 -1.686; H -2.729 0.988 -0.167; H 0.730 1.269 -2.562; H -1.378 -1.819 1.300; H -1.844 2.259 -0.037; H -1.501 0.005 -2.603; H 0.910 2.296 -1.410", "forms_compared_with_outer_waters": {"about": "Each is from its own search, and as DFT left it. Their free energies are by ωB97M-V and the learned potential's vibrations, and are unsure by about 10 kJ/mol. ", "forms": [{"form": "[Zr(C₃H₄O₃)(OH)₂(H₂O)₃]", "spin": "singlet", "shape": "capped trigonal prismatic", "donors": {"alcohol O of C₃H₄O₃": 1, "carboxyl O of C₃H₄O₃": 1, "H₂O": 3, "OH": 2}, "free_energy_kJ_per_mol": 0}, {"form": "[Zr(C₃H₄O₃)(OH)₂(H₂O)₂]", "spin": "singlet", "shape": "octahedral", "donors": {"alcohol O of C₃H₄O₃": 1, "carboxyl O of C₃H₄O₃": 1, "OH": 2, "H₂O": 2}, "free_energy_kJ_per_mol": 9}, {"form": "[Zr(C₃H₅O₃)(OH)₃(H₂O)]", "spin": "singlet", "shape": "octahedral", "donors": {"alcohol OH of C₃H₅O₃": 1, "carboxyl O of C₃H₅O₃": 1, "OH": 3, "H₂O": 1}, "the_ligands'_movable_protons_are_on": {"alcohol O, bound to the centre": 1}, "free_energy_kJ_per_mol": 25}, {"form": "[Zr(C₃H₅O₃)(OH)₃(H₂O)₂]", "spin": "singlet", "shape": "capped trigonal prismatic", "donors": {"alcohol OH of C₃H₅O₃": 1, "carboxyl O of C₃H₅O₃": 1, "OH": 3, "H₂O": 2}, "the_ligands'_movable_protons_are_on": {"alcohol O, bound to the centre": 1}, "free_energy_kJ_per_mol": 30}]}, "its_clusters_with_outer_waters": [{"hydrogen_bonds_given_to_the_outer_waters": 7, "hydrogen_bonds_taken_from_them": 7, "ωB97M-V_charge_on_them_e": -0.05, "B3LYP-D4_bonds_to_the_centre_Å": {"alcohol O of C₃H₄O₃": [2.063], "carboxyl O of C₃H₄O₃": [2.186], "OH": [2.058, 2.086], "H₂O": [2.257, 2.291, 2.41]}, "ωB97M-V_chemical_potential_less_that_with_no_outer_waters_kJ_per_mol": -33.8}], "the_first_cluster's_B3LYP-D4_atoms_Å": "Zr 0.000 0.000 0.000; O 0.357 -0.447 1.982; C 1.267 0.250 2.796; C 2.410 -0.643 3.280; C 1.782 1.454 2.007; O 2.588 2.266 2.494; O 1.315 1.546 0.812; H 0.739 0.659 3.680; H 2.975 -1.044 2.424; H 3.096 -0.077 3.926; H 2.002 -1.484 3.859; O 1.103 0.996 -1.744; O -1.090 -0.444 -2.103; O -1.325 1.823 -0.116; O -1.789 -0.950 0.498; O 1.197 -1.580 -0.555; H -1.983 -0.859 -2.013; H 1.337 -1.721 -1.507; H -2.231 1.673 -0.499; H 1.367 0.441 -2.506; H -2.034 -0.863 1.431; H -0.961 2.606 -0.607; H -1.250 0.401 -2.593; H 1.664 1.809 -1.702; O -3.579 -1.368 -1.391; H -3.048 -1.255 -0.555; H -3.659 -2.344 -1.497; O -0.380 3.791 -1.713; H -0.656 4.713 -1.606; H 0.609 3.788 -1.704; O 3.803 -0.528 -0.230; H 3.636 0.420 -0.114; H 2.901 -0.916 -0.296; O 2.323 3.393 -1.655; H 2.871 3.697 -2.394; H 2.814 3.637 -0.822; O -3.688 1.504 -1.444; H -3.184 1.695 -2.263; H -3.857 0.543 -1.489; O 1.215 -1.144 -3.487; H 1.299 -1.274 -4.443; H 0.254 -1.107 -3.298; O -3.454 -4.170 -1.370; H -2.999 -4.528 -2.147; H -2.756 -4.110 -0.668; O -1.678 1.950 -3.334; H -1.179 2.681 -2.901; H -1.612 2.100 -4.289; O -0.841 -2.517 3.302; H -1.203 -3.064 2.582; H -0.395 -1.771 2.826; O -1.665 -3.697 0.650; H -0.718 -3.948 0.537; H -1.670 -2.715 0.531; O 3.541 4.038 0.661; H 4.501 3.910 0.644; H 3.206 3.398 1.343; O 1.076 -4.051 0.480; H 1.426 -4.646 -0.201; H 1.179 -3.135 0.101"}], "run_times": ["a search by a learned potential (OrbMol-v2, with a cheap continuum), with single points by B3LYP-D4 in C-PCM water in PySCF, 3 runs (3 to 21 atoms): 18 to 189 s each on 8 vCPUs (AMD EPYC).", "relaxation of the likeliest forms by B3LYP-D4 in C-PCM water, in PySCF, 2 runs (18 to 24 atoms): 296 to 668 s each on 8 vCPUs (AMD EPYC, Intel Xeon).", "a search by a learned potential (OrbMol-v2, with a cheap continuum), with single points and forces by B3LYP-D4 in C-PCM water in PySCF, 2 runs (21 to 30 atoms): 198 to 1,076 s each on 8 vCPUs (Intel Xeon).", "relaxation of the likeliest forms by B3LYP-D4 in C-PCM water, in PySCF, 2 runs (3 to 12 atoms): 17 to 184 s each on 4 vCPUs (AMD EPYC).", "vibrations by B3LYP-D4 in C-PCM water, in PySCF, 3 runs (3 to 12 atoms): 5 to 289 s each on 4 vCPUs (AMD EPYC).", "def2-TZVPD single points in PySCF, in four functionals in SMD water, and in ωB97M-V also in C-PCM and a vacuum, 13 runs (3 to 24 atoms): 11 to 1,224 s each on 4 vCPUs (AMD EPYC).", "vibrations by B3LYP-D4 in C-PCM water, in PySCF, 5 runs (15 to 24 atoms): 212 to 603 s each on 16 vCPUs (AMD EPYC).", "a search for forms with more bound waters by a learned potential (OrbMol-v2, with a cheap continuum), with single points by B3LYP-D4 in C-PCM water in PySCF, 2 runs (21 to 27 atoms): 81 to 166 s each on 8 vCPUs (Intel Xeon).", "a search of outer waters by a learned potential (OrbMol-v2, with a cheap continuum), 10 runs (48 to 60 atoms): 484 to 1,419 s each on 32 vCPUs (AMD EPYC, Intel Xeon).", "relaxation with outer waters by B3LYP-D4 in C-PCM water, in PySCF, 17 runs (48 to 60 atoms): 517 to 2,430 s each on 16 vCPUs (AMD EPYC, Intel Xeon).", "a search of outer waters by a learned potential (OrbMol-v2, with a cheap continuum), with a closed-shell stand-in for the centre, 7 runs (51 to 60 atoms): 748 to 1,714 s each on 32 vCPUs (AMD EPYC, Intel Xeon).", "vibrations with outer waters by B3LYP-D4 in C-PCM water, in PySCF, 12 runs (48 to 60 atoms): 1,407 to 2,805 s each on 32 vCPUs (AMD EPYC, Intel Xeon).", "def2-TZVPD single points in PySCF, in three functionals in SMD water, 6 runs (48 to 51 atoms): 724 to 1,027 s each on 16 vCPUs (AMD EPYC, Intel Xeon).", "def2-TZVPD single points in PySCF, in three functionals in SMD water, 4 runs (57 to 60 atoms): 826 to 1,298 s each on 32 vCPUs (AMD EPYC)."]}